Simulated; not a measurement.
{"formula": "BaSi(PO4)2", "space_group": "R-3m", "property": "relaxed structure and formation energy", "method": {"name": "r²SCAN", "program": "dft", "known_error": "On oxides and halides in our tests, it missed measured formation enthalpies by 0.07 eV per atom and volumes by 1% on average. Its competing phases and elements may have used any of our builds. Put on one zero, their energies agreed within 0.13 meV per atom in nine of ten, but about one magnetic run in fifty ended in another state."}, "notes": ["A learned potential took the relaxation's first steps, and DFT finished it. No distortion of lower symmetry was looked for, except any that an order of spins or orbitals brings, so the crystal may be unstable against one.", "The hull is built from a list of measured and predicted phases of these elements, in the same method. Most of those were relaxed by a learned potential and then loosely by DFT, which in a few left the potential's cell as it was.", "A label such as O1 counts that element's sites, in the structure's order.", "The gap in r²SCAN is typically 20 to 30% too narrow, by our tests."], "values": {"formation_energy_eV_per_atom": -2.724, "energy_above_hull_meV_per_atom": 106, "cohesive_energy_eV_per_atom": 5.74, "band_gap_eV": 5.34, "gap_is_direct": true, "least_direct_gap_eV": 5.34, "density_g_per_cm3": 3.8, "volume_Å3_per_atom": 12.95, "magnetic_order": "none", "dimensions_of_bonding": 3, "is_polar": false, "nearest_neighbours_Å": {"P–O": 1.52, "Si–O": 1.75, "Ba–O": 2.92}, "neighbours": {"Ba": "18 O (6 at 2.92 and 12 at 3.61 Å)", "Si": "6 O at 1.75 Å [SiO₆ octahedron]", "P": "4 O at 1.52 Å", "O1": "1 P at 1.52 Å and 3 Ba at 2.92 Å", "O2": "1 P at 1.52 Å, 1 Si at 1.75 Å (P–O–Si 161°) and 2 Ba at 3.61 Å"}, "shortest_distances_of_other_pairs_Å": {"Ba–P": 3.58}, "lowest_mixture_of_other_formulas": [{"formula": "Si5O(PO4)6", "space_group": "R-3", "share_of_atoms": 0.5, "formation_energy_eV_per_atom": -2.603, "structure_is_from": "the Materials Project"}, {"formula": "Ba2P2O7", "space_group": "Pnma", "share_of_atoms": 0.458, "formation_energy_eV_per_atom": -3.018, "structure_is_from": "the Materials Project"}, {"formula": "SiO2", "space_group": "P3_221", "share_of_atoms": 0.042, "formation_energy_eV_per_atom": -3.021, "structure_is_from": "the Materials Project"}], "energy_above_that_mixture_meV_per_atom": 87}, "structure": {"cell": {"a": 4.927, "c": 22.18}, "sites": [["Ba", "3a", 0, 0, 0], ["Si", "3b", 0, 0, 0.5], ["P", "6c", 0, 0, 0.2356], ["O", "6c", 0, 0, 0.3041], ["O", "18h", 0.1639, 0.8361, 0.4526]], "relaxed_in": "r²SCAN", "before_relaxation": {"source": "a calculated one from the Alexandria database", "space_group": "R-3m", "cell": {"a": 4.96, "c": 22.968}, "sites": [["Ba", "3a", 0, 0, 0], ["Si", "3b", 0, 0, 0.5], ["P", "6c", 0, 0, 0.2338], ["O", "6c", 0, 0, 0.3007], ["O", "18h", 0.1637, 0.8363, 0.4536]]}}, "notes_on_the_results": {"notes": ["Through its 18 O, Ba shares faces with 6 Ba and 6 P, and edges with 6 Si. Through its 6 O, Si shares edges with 6 Ba, and corners with 6 P. Through its 4 O, P shares faces with 3 Ba, and corners with 3 Si.", "The formation energy is relative to bcc Ba, diamond Si, black P (measured enthalpies usually start from red P or else from white P, which lies higher) and O₂ molecules.", "The crystal lies 106 meV per atom above another structure of this formula, one from OQMD in space group C2/m. That structure has a formation energy of −2.830 eV per atom and 12.5 Å³ per atom, and is listed with 12 atoms in its primitive cell. On its own mesh of k-points, that structure's gap is 6.2 eV in r²SCAN.", "No moments survive from a start with parallel spins.", "The band gap is direct, at Γ. The valence bands are as high at the zone-boundary point k = (0, 0, 1.5), to within 0.01 eV. Here k is in the reciprocal axes of the conventional cell."]}, "run_times": {"relaxation_and_ground_state": ["The learned potential PET-MAD, first guess at the structure, which DFT may not use (12 atoms): 14 s on 4 vCPUs (Intel Xeon).", "r²SCAN single point, 2 runs (12 atoms): 10 s (108 k-points, spin-polarised) and 11 s (256 k-points) on 4 vCPUs (AMD EPYC).", "r²SCAN relaxation (12 atoms, 108 k-points, 6 steps): 12 s on 4 vCPUs (AMD EPYC).", "r²SCAN single point with band energies, 2 runs (12 atoms, 64 k-points): 7 s (bands at 19 k-points) and 10 s (bands at 48 k-points) on 4 vCPUs (AMD EPYC).", "Together these used 4.3 vCPU-minutes."]}}